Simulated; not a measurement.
{"formula": "YIr3Si7", "space_group": "R-3c", "property": "plasma frequency and Fermi velocity", "method": {"name": "r²SCAN", "program": "The DFT code and BoltzTraP2 26.3.1", "known_error": "In our tests on 28 metals, its plasma frequencies missed the measured ones by 13% in the median and were mostly too high, most of all in the magnets Fe and FeSn, at 1.7 and 2.6 times the measured."}, "caution": "Some of these results are doubtful; see the notes after them.", "values": {"plasma_frequency_eV": null, "rms_fermi_velocity_1e5_m_per_s": null, "resistivity_times_mean_free_path_1e-16_ohm_m2": null}, "structure": {"cell": {"a": 7.588, "c": 20.105}, "sites": [["Y", "6b", 0, 0, 0], ["Ir", "18e", 0.3211, 0, 0.25], ["Si", "6a", 0, 0, 0.25], ["Si", "36f", 0.0119, 0.2003, 0.1379]], "relaxed_in": "r²SCAN", "starting_structure": "a calculated one from the Alexandria database"}, "ground_state": {"method": "r²SCAN", "program": "dft", "energy_above_hull_meV_per_atom": 0, "magnetic_order": "none"}, "notes_on_the_results": {"notes": ["BoltzTraP2 interpolated the bands from 189 irreducible k-points. The sums over the Fermi surface are at 300 K, without spin–orbit coupling. The plasma frequency is Drude's, unscreened. All electrons are taken to have one mean free path λ, which isn't calculated. Correlations that make electrons heavier are left out. The figures below failed a check, so they are only a guide, and aren't given as values.", "The plasma frequency is 0.31 eV in the ab plane and 0.27 along c, with a root mean square of 0.30. The root-mean-square velocity is 2.36 × 10⁵ m/s. On their own k-mesh, these sums have 0.009 states per eV and atom at the Fermi level.", "The resistivity times λ is 1300 × 10⁻¹⁶ Ω m² in the ab plane and 1800 along c, with a harmonic mean of 1400. A product of over 999 isn't given as a value, since it is only rough, and the k-mesh's noise can make it far too low.", "With under 0.02 states per eV and atom at the Fermi level the sums are unsure, since the k-meshes may miss or misjudge such small pockets of carriers.", "The remaining notes are on the crystal's structure and ground state.", "The ground state's bands, in r²SCAN, touch or overlap only slightly, and that functional can close a real gap."]}, "run_times": {"this_property": ["r²SCAN single point with band energies, 5 runs (22 atoms, 162 k-points): from 10 s (bands at 32 k-points) to 38 s (bands at 320 k-points) on 16 vCPUs (AMD EPYC), summing to 2.1 min.", "BoltzTraP2, band interpolation and Boltzmann transport, 3 runs (22 atoms): from 2 s (4 bands, 32 irreducible k-points) to 2 s (4 bands, 189 irreducible k-points) on 4 vCPUs (AMD EPYC), summing to 6 s.", "Together these used 35 vCPU-minutes."]}}